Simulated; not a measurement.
{"formula": "K2CaZr(C2O4)4·8H2O", "space_group": "I-4", "property": "infrared spectrum", "method": {"name": "r²SCAN+rVV10, from the harmonic vibrations at Γ and the Born charges, with the response to a field in r²SCAN", "program": "dft", "known_error": "In our tests of r²SCAN on 200 measured infrared and Raman lines of 41 crystals, half of the frequencies were within 1.6% and nine in ten within 7%, soft ones worst, but no intensity was compared with a measurement."}, "notes": ["By symmetry, the optical modes are 36A, seen in Raman spectra alone; and 39B + 39E, seen in both Raman and infrared spectra.", "Only a few kinds of bond are examined in naming a mode's motion, so it may also stretch others.", "The lines are at their harmonic, transverse frequencies. Stability away from Γ wasn't calculated. Intensities are areas, averaged over directions and for a mole of the formula as it's written. A relative one has the largest as 100, and is null where symmetry forbids the line. Brackets give the direction of the field that is absorbed. Only the main shares of the kinetic energy are given.", "Harmonic stretches of bonds to H lie several per cent above the real ones.", "The remaining notes are on the crystal's structure and ground state.", "The gap in r²SCAN+rVV10 is typically 20 to 30% too narrow, by our tests."], "caution": "Some of these results are doubtful; see the notes after them.", "structure": {"cell": {"a": 11.294, "c": 8.66}, "sites": [["K", "2a", 0, 0, 0], ["K", "2c", 0, 0.5, 0.25], ["Ca", "2b", 0, 0, 0.5], ["Zr", "2d", 0, 0.5, 0.75], ["H", "8g", 0.0911, 0.2459, 0.2624], ["H", "8g", 0.0917, 0.7413, 0.9906], ["H", "8g", 0.1684, 0.7499, 0.1394], ["H", "8g", 0.1678, 0.2509, 0.1123], ["C", "8g", 0.0015, 0.2782, 0.5465], ["C", "8g", 0.0072, 0.7685, 0.7122], ["O", "8g", 0.0035, 0.2062, 0.4386], ["O", "8g", 0.005, 0.687, 0.8154], ["O", "8g", 0.0066, 0.3899, 0.5367], ["O", "8g", 0.016, 0.8755, 0.7341], ["O", "8g", 0.1469, 0.2951, 0.2057], ["O", "8g", 0.1478, 0.792, 0.044]], "relaxed_in": "r²SCAN+rVV10", "starting_structure": "a measured one from the Crystallography Open Database"}, "values": {"infrared_active_lines": 78, "strongest_line_cm-1": 1694, "its_intensity_km_per_mol": 5625, "total_intensity_km_per_mol": 35275, "highest_polar_longitudinal_frequency_cm-1": 3665, "lines": [{"frequency_cm-1": 47, "symmetry": "A", "relative_intensity": null, "raman_active": true, "kinetic_energy": "O 75%, C 23%", "motion": "shifts C₂O₄ groups"}, {"frequency_cm-1": 60, "symmetry": "E (⊥ c)", "relative_intensity": 0, "raman_active": true, "kinetic_energy": "O 68%, K 23%", "motion": "shifts H₂O groups"}, {"frequency_cm-1": 61, "symmetry": "B (∥ c)", "relative_intensity": 0, "raman_active": true, "kinetic_energy": "O 90%", "motion": "turns C₂O₄ groups"}, {"frequency_cm-1": 73, "symmetry": "E (⊥ c)", "relative_intensity": 0, "raman_active": true, "kinetic_energy": "O 69%", "motion": "shifts H₂O groups"}, {"frequency_cm-1": 74, "symmetry": "A", "relative_intensity": null, "raman_active": true, "kinetic_energy": "O 92%", "motion": "shifts H₂O groups"}, {"frequency_cm-1": 85, "symmetry": "B (∥ c)", "relative_intensity": 0, "raman_active": true, "kinetic_energy": "O 86%", "motion": "shifts H₂O groups"}, {"frequency_cm-1": 87, "symmetry": "A", "relative_intensity": null, "raman_active": true, "kinetic_energy": "O 91%", "motion": "turns C₂O₄ groups"}, {"frequency_cm-1": 98, "symmetry": "E (⊥ c)", "relative_intensity": 0, "raman_active": true, "kinetic_energy": "O 71%, K 18%"}, {"frequency_cm-1": 103, "symmetry": "E (⊥ c)", "relative_intensity": 3, "raman_active": true, "kinetic_energy": "O 49%, K 38%"}, {"frequency_cm-1": 109, "symmetry": "A", "relative_intensity": null, "raman_active": true, "kinetic_energy": "O 92%", "motion": "shifts H₂O groups"}, {"frequency_cm-1": 112, "symmetry": "B (∥ c)", "relative_intensity": 0, "raman_active": true, "kinetic_energy": "O 89%", "motion": "shifts H₂O groups"}, {"frequency_cm-1": 118, "symmetry": "E (⊥ c)", "relative_intensity": 0, "raman_active": true, "kinetic_energy": "O 62%, K 17%"}, {"frequency_cm-1": 124, "symmetry": "E (⊥ c)", "relative_intensity": 0, "raman_active": true, "kinetic_energy": "O 50%, K 41%"}, {"frequency_cm-1": 129, "symmetry": "B (∥ c)", "relative_intensity": 0, "raman_active": true, "kinetic_energy": "O 57%"}, {"frequency_cm-1": 134, "symmetry": "B (∥ c)", "relative_intensity": 0, "raman_active": true, "kinetic_energy": "O 48%, K 24%"}, {"frequency_cm-1": 139, "symmetry": "A", "relative_intensity": null, "raman_active": true, "kinetic_energy": "O 97%", "motion": "turns C₂O₄ groups"}, {"frequency_cm-1": 143, "symmetry": "B (∥ c)", "relative_intensity": 1, "raman_active": true, "kinetic_energy": "O 87%", "motion": "shifts H₂O groups"}, {"frequency_cm-1": 145, "symmetry": "E (⊥ c)", "relative_intensity": 0, "raman_active": true, "kinetic_energy": "O 61%, K 22%"}, {"frequency_cm-1": 150, "symmetry": "B (∥ c)", "relative_intensity": 0, "raman_active": true, "kinetic_energy": "O 85%", "motion": "shifts H₂O groups"}, {"frequency_cm-1": 156, "symmetry": "A", "relative_intensity": null, "raman_active": true, "kinetic_energy": "O 91%", "motion": "shifts H₂O groups"}, {"frequency_cm-1": 156, "symmetry": "E (⊥ c)", "relative_intensity": 0, "raman_active": true, "kinetic_energy": "O 86%"}, {"frequency_cm-1": 159, "symmetry": "B (∥ c)", "relative_intensity": 0, "raman_active": true, "kinetic_energy": "K 60%, O 31%"}, {"frequency_cm-1": 160, "symmetry": "A", "relative_intensity": null, "raman_active": true, "kinetic_energy": "O 77%, C 20%", "motion": "shifts C₂O₄ groups"}, {"frequency_cm-1": 171, "symmetry": "B (∥ c)", "relative_intensity": 0, "raman_active": true, "kinetic_energy": "O 50%, K 39%"}, {"frequency_cm-1": 177, "symmetry": "A", "relative_intensity": null, "raman_active": true, "kinetic_energy": "O 91%"}, {"frequency_cm-1": 180, "symmetry": "E (⊥ c)", "relative_intensity": 0, "raman_active": true, "kinetic_energy": "O 82%"}, {"frequency_cm-1": 184, "symmetry": "B (∥ c)", "relative_intensity": 0, "raman_active": true, "kinetic_energy": "O 58%, K 20%"}, {"frequency_cm-1": 199, "symmetry": "E (⊥ c)", "relative_intensity": 2, "raman_active": true, "kinetic_energy": "O 84%", "motion": "shifts H₂O groups"}, {"frequency_cm-1": 201, "symmetry": "B (∥ c)", "relative_intensity": 0, "raman_active": true, "kinetic_energy": "O 53%, Ca 26%"}, {"frequency_cm-1": 201, "symmetry": "A", "relative_intensity": null, "raman_active": true, "kinetic_energy": "O 88%", "motion": "shifts H₂O groups"}, {"frequency_cm-1": 216, "symmetry": "E (⊥ c)", "relative_intensity": 2, "raman_active": true, "kinetic_energy": "O 79%"}, {"frequency_cm-1": 225, "symmetry": "E (⊥ c)", "relative_intensity": 0, "raman_active": true, "kinetic_energy": "O 83%", "motion": "shifts H₂O groups"}, {"frequency_cm-1": 227, "symmetry": "A", "relative_intensity": null, "raman_active": true, "kinetic_energy": "O 88%"}, {"frequency_cm-1": 233, "symmetry": "E (⊥ c)", "relative_intensity": 0, "raman_active": true, "kinetic_energy": "O 85%", "motion": "shifts H₂O groups"}, {"frequency_cm-1": 244, "symmetry": "B (∥ c)", "relative_intensity": 0, "raman_active": true, "kinetic_energy": "O 90%", "motion": "turns C₂O₄ groups"}, {"frequency_cm-1": 249, "symmetry": "B (∥ c)", "relative_intensity": 6, "raman_active": true, "kinetic_energy": "O 38%, Ca 30%"}, {"frequency_cm-1": 261, "symmetry": "E (⊥ c)", "relative_intensity": 1, "raman_active": true, "kinetic_energy": "O 75%", "motion": "turns C₂O₄ groups"}, {"frequency_cm-1": 263, "symmetry": "B (∥ c)", "relative_intensity": 0, "raman_active": true, "kinetic_energy": "O 69%, C 19%", "motion": "shifts C₂O₄ groups"}, {"frequency_cm-1": 271, "symmetry": "A", "relative_intensity": null, "raman_active": true, "kinetic_energy": "O 90%", "motion": "turns C₂O₄ groups"}, {"frequency_cm-1": 283, "symmetry": "B (∥ c)", "relative_intensity": 0, "raman_active": true, "kinetic_energy": "O 88%", "motion": "shifts H₂O groups"}, {"frequency_cm-1": 283, "symmetry": "A", "relative_intensity": null, "raman_active": true, "kinetic_energy": "O 90%", "motion": "shifts H₂O groups"}, {"frequency_cm-1": 289, "symmetry": "E (⊥ c)", "relative_intensity": 8, "raman_active": true, "kinetic_energy": "Ca 48%, O 45%"}, {"frequency_cm-1": 305, "symmetry": "A", "relative_intensity": null, "raman_active": true, "kinetic_energy": "O 70%, C 30%", "motion": "shifts C₂O₄ groups"}, {"frequency_cm-1": 315, "symmetry": "E (⊥ c)", "relative_intensity": 24, "raman_active": true, "kinetic_energy": "Zr 56%, O 35%", "motion": "stretches Zr–O"}, {"frequency_cm-1": 338, "symmetry": "B (∥ c)", "relative_intensity": 1, "raman_active": true, "kinetic_energy": "O 60%, Zr 30%", "motion": "turns C₂O₄ groups"}, {"frequency_cm-1": 405, "symmetry": "E (⊥ c)", "relative_intensity": 4, "raman_active": true, "kinetic_energy": "O 94%", "motion": "bends C₂O₄ groups"}, {"frequency_cm-1": 408, "symmetry": "B (∥ c)", "relative_intensity": 0, "raman_active": true, "kinetic_energy": "O 93%", "motion": "bends C₂O₄ groups"}, {"frequency_cm-1": 426, "symmetry": "A", "relative_intensity": null, "raman_active": true, "kinetic_energy": "O 97%", "motion": "bends C₂O₄ groups"}, {"frequency_cm-1": 451, "symmetry": "A", "relative_intensity": null, "raman_active": true, "kinetic_energy": "C 59%, O 24%, H 17%", "motion": "bends C₂O₄ groups"}, {"frequency_cm-1": 462, "symmetry": "E (⊥ c)", "relative_intensity": 7, "raman_active": true, "kinetic_energy": "C 63%, O 30%", "motion": "bends C₂O₄ groups"}, {"frequency_cm-1": 470, "symmetry": "B (∥ c)", "relative_intensity": 0, "raman_active": true, "kinetic_energy": "C 59%, O 32%", "motion": "bends C₂O₄ groups"}, {"frequency_cm-1": 522, "symmetry": "A", "relative_intensity": null, "raman_active": true, "kinetic_energy": "H 79%", "motion": "turns H₂O groups"}, {"frequency_cm-1": 526, "symmetry": "B (∥ c)", "relative_intensity": 0, "raman_active": true, "kinetic_energy": "H 65%, O 32%", "motion": "turns H₂O groups"}, {"frequency_cm-1": 530, "symmetry": "E (⊥ c)", "relative_intensity": 6, "raman_active": true, "kinetic_energy": "H 71%, O 24%", "motion": "turns H₂O groups"}, {"frequency_cm-1": 534, "symmetry": "E (⊥ c)", "relative_intensity": 0, "raman_active": true, "kinetic_energy": "O 60%, H 33%", "motion": "bends C₂O₄ groups"}, {"frequency_cm-1": 548, "symmetry": "E (⊥ c)", "relative_intensity": 2, "raman_active": true, "kinetic_energy": "H 87%", "motion": "turns H₂O groups"}, {"frequency_cm-1": 548, "symmetry": "B (∥ c)", "relative_intensity": 0, "raman_active": true, "kinetic_energy": "O 63%, H 31%", "motion": "bends C₂O₄ groups"}, {"frequency_cm-1": 549, "symmetry": "A", "relative_intensity": null, "raman_active": true, "kinetic_energy": "H 81%, O 17%", "motion": "turns H₂O groups"}, {"frequency_cm-1": 562, "symmetry": "A", "relative_intensity": null, "raman_active": true, "kinetic_energy": "O 72%, H 23%", "motion": "bends C₂O₄ groups"}, {"frequency_cm-1": 582, "symmetry": "E (⊥ c)", "relative_intensity": 27, "raman_active": true, "kinetic_energy": "H 93%", "motion": "turns H₂O groups"}, {"frequency_cm-1": 589, "symmetry": "A", "relative_intensity": null, "raman_active": true, "kinetic_energy": "H 88%", "motion": "turns H₂O groups"}, {"frequency_cm-1": 595, "symmetry": "B (∥ c)", "relative_intensity": 0, "raman_active": true, "kinetic_energy": "H 90%", "motion": "turns H₂O groups"}, {"frequency_cm-1": 608, "symmetry": "E (⊥ c)", "relative_intensity": 0, "raman_active": true, "kinetic_energy": "O 81%, C 18%", "motion": "bends C₂O₄ groups"}, {"frequency_cm-1": 618, "symmetry": "A", "relative_intensity": null, "raman_active": true, "kinetic_energy": "O 80%, C 17%", "motion": "bends C₂O₄ groups"}, {"frequency_cm-1": 622, "symmetry": "B (∥ c)", "relative_intensity": 0, "raman_active": true, "kinetic_energy": "O 79%, C 19%", "motion": "bends C₂O₄ groups"}, {"frequency_cm-1": 629, "symmetry": "B (∥ c)", "relative_intensity": 23, "raman_active": true, "kinetic_energy": "H 92%", "motion": "turns H₂O groups"}, {"frequency_cm-1": 630, "symmetry": "A", "relative_intensity": null, "raman_active": true, "kinetic_energy": "H 90%", "motion": "turns H₂O groups"}, {"frequency_cm-1": 633, "symmetry": "E (⊥ c)", "relative_intensity": 2, "raman_active": true, "kinetic_energy": "H 93%", "motion": "turns H₂O groups"}, {"frequency_cm-1": 651, "symmetry": "B (∥ c)", "relative_intensity": 0, "raman_active": true, "kinetic_energy": "H 92%", "motion": "turns H₂O groups"}, {"frequency_cm-1": 727, "symmetry": "B (∥ c)", "relative_intensity": 20, "raman_active": true, "kinetic_energy": "H 85%", "motion": "turns H₂O groups"}, {"frequency_cm-1": 776, "symmetry": "A", "relative_intensity": null, "raman_active": true, "kinetic_energy": "H 90%", "motion": "turns H₂O groups"}, {"frequency_cm-1": 794, "symmetry": "E (⊥ c)", "relative_intensity": 7, "raman_active": true, "kinetic_energy": "O 54%, H 28%, C 18%", "motion": "bends C₂O₄ groups"}, {"frequency_cm-1": 800, "symmetry": "A", "relative_intensity": null, "raman_active": true, "kinetic_energy": "O 74%, C 24%", "motion": "bends C₂O₄ groups"}, {"frequency_cm-1": 817, "symmetry": "B (∥ c)", "relative_intensity": 0, "raman_active": true, "kinetic_energy": "H 90%", "motion": "turns H₂O groups"}, {"frequency_cm-1": 821, "symmetry": "E (⊥ c)", "relative_intensity": 3, "raman_active": true, "kinetic_energy": "H 70%, O 23%", "motion": "turns H₂O groups"}, {"frequency_cm-1": 821, "symmetry": "B (∥ c)", "relative_intensity": 1, "raman_active": true, "kinetic_energy": "O 64%, C 20%, H 16%", "motion": "bends C₂O₄ groups"}, {"frequency_cm-1": 832, "symmetry": "E (⊥ c)", "relative_intensity": 0, "raman_active": true, "kinetic_energy": "H 91%", "motion": "turns H₂O groups"}, {"frequency_cm-1": 842, "symmetry": "A", "relative_intensity": null, "raman_active": true, "kinetic_energy": "H 98%", "motion": "turns H₂O groups"}, {"frequency_cm-1": 853, "symmetry": "B (∥ c)", "relative_intensity": 0, "raman_active": true, "kinetic_energy": "C 85%", "motion": "bends C₂O₄ groups"}, {"frequency_cm-1": 854, "symmetry": "E (⊥ c)", "relative_intensity": 0, "raman_active": true, "kinetic_energy": "C 85%", "motion": "bends C₂O₄ groups"}, {"frequency_cm-1": 855, "symmetry": "A", "relative_intensity": null, "raman_active": true, "kinetic_energy": "C 85%", "motion": "bends C₂O₄ groups"}, {"frequency_cm-1": 923, "symmetry": "E (⊥ c)", "relative_intensity": 1, "raman_active": true, "kinetic_energy": "O 73%, C 25%", "motion": "stretches C–C"}, {"frequency_cm-1": 926, "symmetry": "B (∥ c)", "relative_intensity": 0, "raman_active": true, "kinetic_energy": "O 73%, C 26%", "motion": "stretches C–C"}, {"frequency_cm-1": 937, "symmetry": "A", "relative_intensity": null, "raman_active": true, "kinetic_energy": "O 74%, C 26%", "motion": "stretches C–C"}, {"frequency_cm-1": 1316, "symmetry": "A", "relative_intensity": null, "raman_active": true, "kinetic_energy": "O 51%, C 48%", "motion": "stretches C–O"}, {"frequency_cm-1": 1317, "symmetry": "E (⊥ c)", "relative_intensity": 1, "raman_active": true, "kinetic_energy": "O 51%, C 49%", "motion": "stretches C–O"}, {"frequency_cm-1": 1328, "symmetry": "B (∥ c)", "relative_intensity": 19, "raman_active": true, "kinetic_energy": "O 52%, C 48%", "motion": "stretches C–O"}, {"frequency_cm-1": 1450, "symmetry": "B (∥ c)", "relative_intensity": 3, "raman_active": true, "kinetic_energy": "C 66%, O 34%", "motion": "stretches C–O"}, {"frequency_cm-1": 1452, "symmetry": "E (⊥ c)", "relative_intensity": 33, "raman_active": true, "kinetic_energy": "C 67%, O 33%", "motion": "stretches C–O"}, {"frequency_cm-1": 1469, "symmetry": "A", "relative_intensity": null, "raman_active": true, "kinetic_energy": "C 65%, O 35%", "motion": "stretches C–O symmetrically"}, {"frequency_cm-1": 1626, "symmetry": "A", "relative_intensity": null, "raman_active": true, "kinetic_energy": "H 64%, C 23%", "motion": "bends H₂O groups"}, {"frequency_cm-1": 1628, "symmetry": "E (⊥ c)", "relative_intensity": 35, "raman_active": true, "kinetic_energy": "H 71%, C 17%", "motion": "bends H₂O groups"}, {"frequency_cm-1": 1630, "symmetry": "B (∥ c)", "relative_intensity": 17, "raman_active": true, "kinetic_energy": "H 67%, C 19%", "motion": "bends H₂O groups"}, {"frequency_cm-1": 1659, "symmetry": "E (⊥ c)", "relative_intensity": 7, "raman_active": true, "kinetic_energy": "H 88%", "motion": "bends H₂O groups"}, {"frequency_cm-1": 1660, "symmetry": "B (∥ c)", "relative_intensity": 7, "raman_active": true, "kinetic_energy": "H 82%", "motion": "bends H₂O groups"}, {"frequency_cm-1": 1665, "symmetry": "A", "relative_intensity": null, "raman_active": true, "kinetic_energy": "H 84%", "motion": "bends H₂O groups"}, {"frequency_cm-1": 1676, "symmetry": "E (⊥ c)", "relative_intensity": 10, "raman_active": true, "kinetic_energy": "C 56%, O 22%, H 21%", "motion": "stretches C–O antisymmetrically"}, {"frequency_cm-1": 1684, "symmetry": "B (∥ c)", "relative_intensity": 7, "raman_active": true, "kinetic_energy": "C 43%, H 36%, O 20%", "motion": "stretches C–O antisymmetrically"}, {"frequency_cm-1": 1692, "symmetry": "A", "relative_intensity": null, "raman_active": true, "kinetic_energy": "C 43%, H 39%, O 19%", "motion": "stretches C–O antisymmetrically"}, {"frequency_cm-1": 1694, "symmetry": "E (⊥ c)", "relative_intensity": 100, "raman_active": true, "kinetic_energy": "C 63%, O 30%", "motion": "stretches C–O antisymmetrically"}, {"frequency_cm-1": 1703, "symmetry": "B (∥ c)", "relative_intensity": 0, "raman_active": true, "kinetic_energy": "C 69%, O 29%", "motion": "stretches C–O antisymmetrically"}, {"frequency_cm-1": 1767, "symmetry": "A", "relative_intensity": null, "raman_active": true, "kinetic_energy": "C 67%, O 33%", "motion": "stretches C–O antisymmetrically"}, {"frequency_cm-1": 3379, "symmetry": "B (∥ c)", "relative_intensity": 69, "raman_active": true, "kinetic_energy": "H 95%", "motion": "stretches O–H"}, {"frequency_cm-1": 3380, "symmetry": "A", "relative_intensity": null, "raman_active": true, "kinetic_energy": "H 95%", "motion": "stretches O–H"}, {"frequency_cm-1": 3445, "symmetry": "E (⊥ c)", "relative_intensity": 36, "raman_active": true, "kinetic_energy": "H 95%", "motion": "stretches O–H"}, {"frequency_cm-1": 3469, "symmetry": "E (⊥ c)", "relative_intensity": 20, "raman_active": true, "kinetic_energy": "H 95%", "motion": "stretches O–H"}, {"frequency_cm-1": 3504, "symmetry": "A", "relative_intensity": null, "raman_active": true, "kinetic_energy": "H 95%", "motion": "stretches O–H"}, {"frequency_cm-1": 3506, "symmetry": "B (∥ c)", "relative_intensity": 0, "raman_active": true, "kinetic_energy": "H 95%", "motion": "stretches O–H"}, {"frequency_cm-1": 3612, "symmetry": "A", "relative_intensity": null, "raman_active": true, "kinetic_energy": "H 94%", "motion": "stretches O–H"}, {"frequency_cm-1": 3613, "symmetry": "B (∥ c)", "relative_intensity": 15, "raman_active": true, "kinetic_energy": "H 94%", "motion": "stretches O–H"}, {"frequency_cm-1": 3618, "symmetry": "E (⊥ c)", "relative_intensity": 13, "raman_active": true, "kinetic_energy": "H 94%", "motion": "stretches O–H"}, {"frequency_cm-1": 3638, "symmetry": "E (⊥ c)", "relative_intensity": 13, "raman_active": true, "kinetic_energy": "H 94%", "motion": "stretches O–H"}, {"frequency_cm-1": 3641, "symmetry": "A", "relative_intensity": null, "raman_active": true, "kinetic_energy": "H 94%", "motion": "stretches O–H"}, {"frequency_cm-1": 3643, "symmetry": "B (∥ c)", "relative_intensity": 63, "raman_active": true, "kinetic_energy": "H 94%", "motion": "stretches O–H"}]}, "ground_state": {"method": "r²SCAN+rVV10", "program": "dft", "energy_above_hull_meV_per_atom": 35, "magnetic_order": "none"}, "notes_on_the_results": {"notes": ["The Born charges, as means over directions and each element's atoms, are 1.23 for K, 2.63 for Ca, 4.81 for Zr, 0.52 for H, 1.53 for C and −1.27 for O. A line's dipole needn't follow from the mean Born charges, since their principal values run from 1.91 to 2.99 for Ca, from 3.62 to 5.40 for Zr, from 0.24 to 0.99 for H, from 0.40 to 3.21 for C and from −2.88 to −0.55 for O.", "The stiffness against its softest strain is too small, or too uncertain, to tell whether the structure is mechanically stable."]}, "run_times": {"this_property": ["r²SCAN+rVV10 finite-difference Γ-point phonons with their ground state (52 atoms, 3×3×3 k-mesh): 27 min on 16 vCPUs (Intel Xeon).", "r²SCAN DFPT permittivity and Born charges with their ground state (52 atoms, 3×3×3 k-mesh, further k-points of its own for the field's response): 12 s on 16 vCPUs (AMD EPYC).", "Together these used 7.2 vCPU-hours."]}}